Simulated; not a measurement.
{"formula": "Rb3Y2PuTe6", "space_group": "C2/m", "property": "relaxed structure and formation energy", "method": {"name": "r²SCAN+rVV10", "program": "dft", "known_error": "On compounds of Pa to Cm in our tests, with or without rVV10, it missed over 50 measured formation enthalpies by 0.07 to 0.08 eV per atom and 147 volumes by 2.2% on average."}, "notes": ["A learned potential took the relaxation's first steps, and DFT finished it. No distortion of lower symmetry was looked for, except any that an order of spins or orbitals brings, so the crystal may be unstable against one.", "The values with spin–orbit coupling rest on a further run, with no atom moved and the spins started along c. All the others leave it out. With Pa to Cm we haven't tested the coupling's effect on the formation energy against measurement, and it can differ much between functionals and between programs.", "The hull is built from a list of measured and predicted phases of these elements, in the same method. Most of those were relaxed by a learned potential and then loosely by DFT, which in a few left the potential's cell as it was.", "In our tests the cohesive energies of 22 transition metals missed by 0.4 eV per atom on average, and a compound carries its elements' errors in proportion.", "In our tests the cohesive energies of Th to Cm missed by up to 1 eV per atom.", "The density takes Pu's mass number as 244.", "A label such as Rb1 counts that element's sites, in the structure's order.", "The formation energy is relative to bcc Rb, hcp Y (ferromagnetic in r²SCAN+rVV10, unlike the real metal; the moments lower that metal by about 40 meV per Y atom), distorted δ-Pu (not its usual form, antiferromagnetic in r²SCAN+rVV10, unlike the real metal) and trigonal Te.", "Our list of phases has no other structure of this formula, so none was compared.", "A partly filled 5f shell has several states in r²SCAN, and a calculation can end in one that is up to 0.1 eV per atom above the lowest, with another gap and another ranking of the magnetic orders.", "The moments on plutonium are the spins alone, without the orbital moment, which opposes the spin and is usually as large or larger. The real moments on plutonium, and their order, may be quite different, or they may vanish. With five 5f electrons plutonium's real moment is about 1 μB at most, and with six it is zero, so a larger spin here doesn't mean a larger real moment.", "Plutonium has no stable isotope, so this crystal is radioactive.", "Its gap is called direct or indirect in the zone of the magnetic cell, which is twice as large as the crystal's primitive cell and folds its bands.", "With moments on an open 5f shell, the gap in r²SCAN+rVV10 was typically one to two thirds of HSE06's in our tests, both without spin–orbit coupling, which may narrow them.", "r²SCAN+rVV10 can choose the wrong magnetic order, or give one to a crystal that really has none."], "caution": "Some of these results are doubtful; see the notes after them.", "structure": {"cell": {"a": 7.838, "b": 13.609, "c": 8.811, "beta": 107.3}, "sites": [["Rb", "2a", 0, 0, 0], ["Rb", "4g", 0, 0.335, 0], ["Y", "4h", 0, 0.1669, 0.5], ["Pu", "2d", 0, 0.5, 0.5], ["Te", "4i", 0.2292, 0, 0.7021], ["Te", "8j", 0.2369, 0.3307, 0.7029]], "relaxed_in": "r²SCAN+rVV10", "before_relaxation": {"source": "a calculated one from the Alexandria database", "space_group": "C2/m", "cell": {"a": 7.91, "b": 13.699, "c": 8.929, "beta": 107.19}, "sites": [["Rb", "2a", 0, 0, 0], ["Rb", "4g", 0, 0.334, 0], ["Y", "4h", 0, 0.1667, 0.5], ["Pu", "2d", 0, 0.5, 0.5], ["Te", "4i", 0.229, 0, 0.6994], ["Te", "8j", 0.2352, 0.3313, 0.6994]]}}, "values": {"formation_energy_eV_per_atom": -1.592, "energy_above_hull_meV_per_atom": 0, "cohesive_energy_eV_per_atom": 4.08, "band_gap_eV": 0.89, "gap_is_direct": false, "least_direct_gap_eV": 0.96, "density_g_per_cm3": 5.34, "volume_Å3_per_atom": 37.39, "magnetic_order": "antiferromagnetic", "kind_of_order_is_decided_in_this_method": true, "net_moment_μB_per_formula_unit": 0.0, "formation_energy_with_spin_orbit_eV_per_atom": -1.577, "band_gap_with_spin_orbit_eV": 0.81, "dimensions_of_bonding": 3, "is_polar": false, "nearest_neighbours_Å": {"Y–Te": 3.11, "Pu–Te": 3.15, "Rb–Te": 3.59}, "neighbours": {"Rb1": "6 Te (2 at 3.59 and 4 at 3.63 Å) [RbTe₆ octahedron, angles 77 to 103°]", "Rb2": "6 Te (2 at 3.60, 2 at 3.62 and 2 at 3.63 Å) [RbTe₆ octahedron, angles 77 to 103°]", "Y": "6 Te at 3.11 Å [YTe₆ octahedron, angles 86 to 93°]", "Pu": "6 Te (2 at 3.15 and 4 at 3.16 Å) [PuTe₆ octahedron, angles 86 to 94°]", "Te1": "2 Y at 3.11 Å, 1 Pu at 3.15 Å and 3 Rb (1 at 3.59 and 2 at 3.62 Å)", "Te2": "2 Y at 3.11 Å, 1 Pu at 3.16 Å and 3 Rb (1 at 3.60 and 2 at 3.63 Å)"}, "lowest_mixture_of_other_formulas": [{"formula": "RbYTe2", "space_group": "R-3m", "share_of_atoms": 0.667, "formation_energy_eV_per_atom": -1.66, "structure_is_by_analogy": true}, {"formula": "RbPuTe2", "space_group": "R-3m", "share_of_atoms": 0.333, "formation_energy_eV_per_atom": -1.453, "structure_is_by_analogy": true}], "energy_above_that_mixture_meV_per_atom": -1}, "notes_on_the_results": {"notes": ["Through its 6 Te, Y shares edges with 3 Y and 3 Pu. Through its 6 Te, Pu shares edges with 6 Y. That count leaves out Rb.", "In its magnetic order, a distortion strains the crystal by up to 0.2%, which is averaged out in the structure that is given."]}, "run_times": {"relaxation_and_ground_state": ["The learned potential PET-OMat, first guess at the structure, which DFT may not use (12 atoms): 7 s on 4 vCPUs (Intel Xeon).", "r²SCAN+rVV10 single point, 2 runs (12 atoms, spin-polarised): 73 s (30 k-points, light settings) and 4.3 min (3×3×3 k-mesh) on 4 vCPUs (Intel Xeon).", "r²SCAN+rVV10 single point, 10 runs (spin-polarised): from 22 s (12 atoms, 36 k-points, light settings) to 1.8 min (12 atoms, 128 k-points) on 16 vCPUs (Intel Xeon), summing to 10 min.", "r²SCAN+rVV10 relaxation, 6 runs (spin-polarised): from 91 s (12 atoms, 144 k-points, 2 steps) to 22 min (24 atoms, 72 k-points, 4 steps) on 16 vCPUs, summing to 45 min.", "r²SCAN+rVV10 single point with band energies, 3 runs (24 atoms, spin-polarised): from 3.0 min (18 k-points, bands at 12 k-points) to 7.6 min (72 k-points, bands at 103 k-points) on 16 vCPUs (Intel Xeon), summing to 16 min.", "r²SCAN+rVV10+SOC single point with band energies (24 atoms, 18 k-points, bands at 12 k-points): 20 min on 32 vCPUs (Intel Xeon).", "Together these used 30 vCPU-hours."]}}